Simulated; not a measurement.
{"formula": "CaCu2O4", "space_group": "I4_1/a", "property": "quasiparticle band gap", "method": {"name": "G₀W₀ from r²SCAN with the DFT code's correction for the incomplete basis, without phonons or spin–orbit coupling, but for the values that name the coupling", "program": "The DFT code, with the basis correction from", "known_error": "In our tests on 40 compounds of Cu, G₀W₀ from r²SCAN with the basis correction and the self-energy's diagonal alone missed 26 measured band gaps by 0.3 eV on average (by 14% in the median) and by 0.8 at worst, and was too wide in 6 and too narrow in 20. It lay from 0.19 eV below to 0.78 eV above the 14 measured optical gaps, which excitons can lower, and differed from them by 7% in the median. Spin–orbit coupling was included in those tests."}, "notes": ["For the gap with spin–orbit coupling, each band edge is moved as the coupling moves it in r²SCAN.", "Coordinates of k are in the reciprocal axes of the conventional cell."], "caution": "Some of these results are doubtful; see the notes after them.", "values": {"band_gap_eV": 1.74, "gap_type": "indirect, but nearly direct", "valence_top_at": "near k = (0.1, 0.4, 0.04)", "conduction_bottom_at": "Γ", "least_direct_gap_eV": 1.77, "least_direct_gap_at": "Γ", "numerical_error_eV": 0.25, "quasiparticle_weight_at_valence_top": 0.65, "quasiparticle_weight_at_conduction_bottom": 0.67, "gap_between_the_same_states_in_r²SCAN_eV": 0.97, "gap_between_the_same_states_with_bare_exchange_eV": 10.1, "band_gap_with_spin_orbit_eV": 1.74, "least_direct_gap_with_spin_orbit_eV": 1.77}, "structure": {"origin_choice": 2, "cell": {"a": 5.706, "c": 9.391}, "sites": [["Ca", "4a", 0, 0.25, 0.125], ["Cu", "8d", 0, 0, 0.5], ["O", "16f", 0.1423, 0.0246, 0.3257]], "relaxed_in": "r²SCAN", "starting_structure": "a calculated one from the Materials Project"}, "ground_state": {"method": "r²SCAN", "program": "dft", "energy_above_hull_meV_per_atom": 0, "band_gap_eV": 0.97, "magnetic_order": "none"}, "notes_on_the_results": {"notes": ["Other k-points, in another valley or along a flat band, lie so near an edge in energy that whether the gap is direct is too close to tell. Taken at face value, the valence band is 0.03 eV lower at Γ than at a point near k = (0.1, 0.4, 0.04).", "On 75 k-points, with the screening and the empty bands cut off at 100 eV, G₀W₀'s gap is an unconverged 1.89 eV between the final edge states. Extrapolating the mesh, from 32 and 75 points, changes that by 0.00 eV. The DFT code's own correction for the incomplete basis, taken from two further runs on that finer mesh, one without it and one with it and with the program's own choice of bands and screening cutoff, changes it by −0.14 eV. An edge lies between the mesh's points, where the correction is interpolated. The numerical error is about ±0.25 eV, mostly from the basis. The basis's share of that error isn't measured for this crystal, but is taken as 40% of the correction, and at least 0.25 eV.", "The compact d levels of Cu converge very slowly with the basis in GW, so where they form a band edge, the gap rests on the DFT code's correction for that basis, and may be off by a few tenths of an eV.", "Spin–orbit coupling changes r²SCAN's gap by under 0.02 eV.", "As is usual, this G₀W₀ takes only the self-energy's diagonal, and linearises the quasiparticle equation. The weights Z are from the runs without the basis correction.", "The DFT code gives the quasiparticle levels and their correction for the basis, and our own scripts extrapolate them in k-points and interpolate them onto a denser mesh of k-points.", "The remaining notes are on the crystal's structure and ground state.", "Learned potentials relaxed some other structures of this formula and put them higher, and DFT didn't calculate them, so one may still be lower."]}, "run_times": {"this_property": ["G₀W₀@r²SCAN quasiparticle energies with their ground state (14 atoms, 32 k-points, 419 bands, 100 eV screening cutoff): 22 s on 4 vCPUs (AMD EPYC).", "G₀W₀@r²SCAN quasiparticle energies with their ground state (14 atoms, 75 k-points, 419 bands, 100 eV screening cutoff): 20 s on 16 vCPUs (AMD EPYC).", "r²SCAN single point with band energies, 2 runs (14 atoms, 144 k-points): 9 s (bands at 2 k-points) and 10 s (bands at 12 k-points) on 4 vCPUs (AMD EPYC).", "G₀W₀@r²SCAN quasiparticle energies without the basis correction, with their ground state (14 atoms, 75 k-points, 419 bands, 100 eV screening cutoff): 69 s on 4 vCPUs (Intel Xeon).", "G₀W₀@r²SCAN quasiparticle energies with the basis correction, with their ground state (14 atoms, 75 k-points, 301 bands, 100 eV screening cutoff): 2.0 min on 4 vCPUs (Intel Xeon).", "r²SCAN+SOC single point with band energies (14 atoms, 5×5×5 k-mesh, with a search for the band edges over many further k-points): 13 s on 16 vCPUs (AMD EPYC).", "Together these used 24 vCPU-minutes."]}}